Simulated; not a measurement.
{"formula": "Sr2YPtO6", "space_group": "P2_1/c", "property": "Bader charges", "method": {"name": "r²SCAN, with Bader's analysis of the density", "program": "our DFT code", "known_error": "In our tests on over 100 crystals, our DFT code's and VASP's mean charges of an element differed by 0.01 e in the median, and by about 0.3 e at most, in perchlorates, where our DFT code's match a calculation with all the electrons."}, "notes": ["A Bader charge is not an oxidation state: in a salt it's usually smaller, and in an alloy it also counts how the atoms share the space.", "Our own script averages the atoms' charges, and gives any maximum of the density on a bond between two like atoms of a non-metal or metalloid to those atoms.", "Electrons between the atoms, as in an electride, count as an atom's unless the density has a maximum there.", "The values leave out spin–orbit coupling.", "The remaining notes are on the crystal's structure and ground state.", "Without a U, r²SCAN can turn an insulating oxide or halide with moments into a metal.", "r²SCAN can give a metal moments that are too large, or that the real one lacks, and can choose the wrong order."], "caution": "The crystal's structure or ground state is in some doubt; see the notes after the results.", "values": {"mean_charges_e": {"Sr": 1.62, "Y": 2.18, "Pt": 1.83, "O": -1.21}, "mean_basin_volumes_Å3": {"Sr": 16.6, "Y": 11.8, "Pt": 11.5, "O": 13.6}}, "structure": {"cell": {"a": 5.785, "b": 5.818, "c": 9.995, "beta": 124.99}, "sites": [["Sr", "4e", 0.2585, 0.0339, 0.7508], ["Y", "2a", 0, 0, 0], ["Pt", "2d", 0.5, 0, 0.5], ["O", "4e", 0.1941, 0.0161, 0.2644], ["O", "4e", 0.2666, 0.7023, 0.0371], ["O", "4e", 0.3392, 0.2284, 0.0381]], "relaxed_in": "r²SCAN", "starting_structure": "a calculated one from the Alexandria database"}, "ground_state": {"method": "r²SCAN", "program": "our DFT code", "energy_above_hull_meV_per_atom": 0, "magnetic_order": "ferromagnetic"}, "notes_on_the_results": {"notes": ["The remaining notes are on the crystal's structure and ground state.", "The moments vanish in a run with spin–orbit coupling, so the magnetic order that is given may exist only without it."]}, "run_times": {"this_property": ["Our DFT code, r²SCAN single point with Bader charges (20 atoms, 480 k-points, spin-polarised): 1.8 min on 16 vCPUs (AMD EPYC)."]}}